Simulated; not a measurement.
{"formula": "TiTaZn2", "space_group": "P4/mmm", "property": "relaxed structure and formation energy", "method": {"name": "r²SCAN", "program": "dft", "known_error": "On alloys and other crystals with few anions or none in our tests, it missed measured formation enthalpies by 0.05 eV per atom and volumes by 1.5% on average. Its competing phases and elements may have used any of our builds. Put on one zero, their energies agreed within 0.13 meV per atom in nine of ten, but about one magnetic run in fifty ended in another state."}, "notes": ["A learned potential took the relaxation's first steps, and DFT finished it. No distortion of lower symmetry was looked for, except any that an order of spins or orbitals brings, so the crystal may be unstable against one.", "The values with spin–orbit coupling rest on a further run, with no atom moved and the spins started along c. All the others leave it out.", "The hull is built from a list of measured and predicted phases of these elements, in the same method. Most of those were relaxed by a learned potential and then loosely by DFT, which in a few left the potential's cell as it was.", "In our tests the cohesive energies of 22 transition metals missed by 0.4 eV per atom on average, and a compound carries its elements' errors in proportion.", "The states at the Fermi level are averaged over about 0.1 eV.", "The formation energy is relative to ω-Ti (lower in r²SCAN than its usual form), bcc Ta and hcp Zn.", "Our list of phases has no other structure of this formula, so none was compared.", "r²SCAN can give a metal moments that are too large, or that the real one lacks, and can choose the wrong order."], "caution": "Some of these results are doubtful; see the notes after them.", "structure": {"cell": {"a": 2.821, "c": 7.81}, "sites": [["Ti", "1a", 0, 0, 0], ["Ta", "1b", 0, 0, 0.5], ["Zn", "2h", 0.5, 0.5, 0.2467]], "relaxed_in": "r²SCAN", "before_relaxation": {"source": "a calculated one from the Alexandria database", "space_group": "P4/mmm", "cell": {"a": 2.835, "c": 7.882}, "sites": [["Ti", "1a", 0, 0, 0], ["Ta", "1b", 0, 0, 0.5], ["Zn", "2h", 0.5, 0.5, 0.2456]]}}, "values": {"formation_energy_eV_per_atom": -0.151, "energy_above_hull_meV_per_atom": 69, "cohesive_energy_eV_per_atom": 4.05, "band_gap_eV": 0.0, "states_at_fermi_level_per_eV_per_atom": 0.43, "unenhanced_sommerfeld_coefficient_mJ_per_K2_per_mol_of_atoms": 1.01, "density_g_per_cm3": 9.61, "volume_Å3_per_atom": 15.54, "magnetic_order": "ferromagnetic", "kind_of_order_is_decided_in_this_method": false, "net_moment_μB_per_formula_unit": 0.88, "formation_energy_with_spin_orbit_eV_per_atom": -0.15, "band_gap_with_spin_orbit_eV": 0.0, "states_at_fermi_level_with_spin_orbit_per_eV_per_atom": 0.42, "dimensions_of_bonding": 3, "is_polar": false, "nearest_neighbours_Å": {"Ti–Zn": 2.77, "Ta–Zn": 2.81}, "neighbours": {"Ti": "8 Zn at 2.77 Å and 4 Ti at 2.82 Å [cuboctahedron]", "Ta": "8 Zn at 2.81 Å and 4 Ta at 2.82 Å [cuboctahedron]", "Zn": "4 Ti at 2.77 Å, 4 Ta at 2.81 Å and 4 Zn at 2.82 Å [cuboctahedron]"}, "shortest_distances_of_other_pairs_Å": {"Ti–Ta": 3.91}, "lowest_mixture_of_other_formulas": [{"formula": "TiZn2", "space_group": "P6_3/mmc", "share_of_atoms": 0.75, "formation_energy_eV_per_atom": -0.29, "structure_is_from": "the Materials Project"}, {"formula": "Ta", "space_group": "P-42_1m", "share_of_atoms": 0.25, "formation_energy_eV_per_atom": -0.01, "lies_below_the_elements_reference": true, "structure_is_from": "the Materials Project"}], "energy_above_that_mixture_meV_per_atom": 69}, "notes_on_the_results": {"notes": ["The magnetic order is undecided, since the lowest states are too close to rank with confidence."]}, "run_times": {"relaxation_and_ground_state": ["The learned potential PET-MAD, first guess at the structure, which DFT may not use (4 atoms): 12 s on 4 vCPUs (AMD EPYC).", "r²SCAN single point, 12 runs: from 5 s (4 atoms, 726 k-points, light settings) to 22 s (8 atoms, 384 k-points, spin-polarised, light settings) on 4 vCPUs (AMD EPYC), summing to 2.6 min.", "r²SCAN single point, 7 runs (spin-polarised): from 9 s (16 atoms, 256 k-points, light settings) to 58 s (16 atoms, 864 k-points) on 16 vCPUs (AMD EPYC), summing to 2.4 min.", "r²SCAN relaxation (4 atoms, 588 k-points, spin-polarised, 6 steps): 20 s on 4 vCPUs (AMD EPYC).", "r²SCAN relaxation, 4 runs (spin-polarised): from 16 s (4 atoms, 3,380 k-points, 5 steps) to 27 s (8 atoms, 1,728 k-points, 4 steps) on 16 vCPUs (AMD EPYC), summing to 85 s.", "r²SCAN single point with band energies (4 atoms, 3,456 k-points, bands at 313 k-points, spin-polarised): 16 s on 16 vCPUs (AMD EPYC).", "r²SCAN single point with density of states (4 atoms, 2,250 k-points, spin-polarised): 27 s on 4 vCPUs (AMD EPYC).", "r²SCAN+SOC single point with density of states (4 atoms, 2,250 k-points): 22 s on 16 vCPUs (AMD EPYC).", "Together these used 86 vCPU-minutes."]}}